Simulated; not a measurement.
{"formula": "SrPtGe", "space_group": "I4_1md", "property": "electric field gradients and quadrupole couplings", "method": {"name": "r²SCAN", "program": "dft", "known_error": "These runs use's own PAW data, which differ from the ground state's."}, "notes": ["The gradients are for atoms at rest. Vzz is the tensor's principal value of largest size. A coupling is the size of eQVzz/h, for the isotope's tabulated quadrupole moment Q (Stone, IAEA, INDC(NDS)-0833, 2021).", "Spin–orbit coupling is left out, which can move the gradients at and beside Pt. In our tests it moved some heavy elements' by next to nothing, and Bi's in Bi₂Se₃ by over half.", "We haven't compared a gradient at Pt with measurement, so the known error doesn't cover it."], "caution": "Some of these results are doubtful; see the notes after them.", "structure": {"cell": {"a": 4.482, "c": 14.186}, "sites": [["Sr", "4a", 0, 0, 0], ["Pt", "4a", 0, 0, 0.4104], ["Ge", "4a", 0, 0, 0.583]], "relaxed_in": "r²SCAN", "starting_structure": "a calculated one from the Alexandria database"}, "values": {"sites": {"Sr": {"Vzz_1e21_V_per_m2": -2.5, "asymmetry": 0.38, "isotope": "87Sr", "quadrupole_coupling_size_MHz": 18.4, "highest_NQR_line_MHz": 3.03}, "Pt": {"Vzz_1e21_V_per_m2": -27.1, "asymmetry": 0.75, "Vzz_axis": "at right angles to c"}, "Ge": {"Vzz_1e21_V_per_m2": -6.62, "asymmetry": 0.98, "isotope": "73Ge", "quadrupole_coupling_size_MHz": 31.4, "highest_NQR_line_MHz": 4.8}}}, "ground_state": {"method": "r²SCAN", "program": "dft", "energy_above_hull_meV_per_atom": 47, "magnetic_order": "none"}, "notes_on_the_results": {"notes": ["By Löwdin's projections in the DFT code, Pt's d orbitals hold 9.03 electrons, and dxy + dx²−y² − (dxz + dyz)/2 − dz² is +0.12, with z along the axis of Vzz. These counts move charge from anions to cations, so they compare only between sites with like neighbours, and to about 0.03 electron. A positive imbalance makes Vzz more positive, but uneven p orbitals, which aren't counted, often outweigh it.", "The gradient at Pt is what is left of large parts that cancel.", "At Sr and Ge, a coarser mesh of k-points may change the gradient by up to a quarter, or by 0.04 × 10²¹ V/m² where it is small.", "Where the asymmetry is near 1, Vzz's sign and axis say little.", "The remaining notes are on the crystal's structure and ground state.", "The crystal lies 47 meV per atom above another structure of this formula, one from the Materials Project in space group P2_13."]}, "run_times": {"this_property": ["r²SCAN single point with electric field gradients (6 atoms, 3,087 k-points): 52 s on 4 vCPUs (Intel Xeon).", "r²SCAN single point with electric field gradients on a coarser k-mesh as a check (6 atoms, 1,600 k-points): 28 s on 4 vCPUs (Intel Xeon).", "r²SCAN single point (6 atoms, 800 k-points): 24 s on 4 vCPUs (AMD EPYC).", "Together these used 6.9 vCPU-minutes."]}}